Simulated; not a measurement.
{"formula": "DyPS4", "space_group": "I4_1/acd", "property": "point defect", "of": {"defect": "Ni on Dy's site", "site": ["Dy", "8a", 0, 0.25, 0.375]}, "method": {"name": "r²SCAN supercell at one k-point, searched from several starting structures in PBEsol, corrected for its size, and set against HSE06's band edges", "program": "VASP 6.6.1, with our DFT code for the band edges and the permittivity, and pydefect 0.10.1 for the correction", "known_error": "Twenty-nine levels of Ti to Cu, nearly all in tetrahedral semiconductors, were 0.2 eV from measured ones on average, but both in gaps of over 3.5 eV were 0.8 too high; formation energies were 0.5 eV off for Schottky and Frenkel pairs, nearly all in halides, and a like calculation of neutral oxygen vacancies was 0.8 eV off."}, "notes": ["Aligned by the mean electrostatic potential, HSE06's valence-band top lies 0.41 eV below r²SCAN's, and its conduction-band bottom 0.22 eV above r²SCAN's, whose gap is 2.58 eV with the supercell's settings. The 4f electrons of Dy are held in the core, so any band edge, level or trapping that they would bring is left out. Unless it is said below, a deep level stays put while those edges move, so its depth changes by that edge's shift.", "The remaining notes are on the crystal's structure and ground state.", "Dy is calculated as trivalent, with its 4f electrons held in the core, so their moment and levels are left out. Its PAW file is pslibrary's, regenerated with an added f projector that was set by agreement with VASP.", "The gap in r²SCAN is usually too narrow, but the 4f levels that are left out, above all Pr's and Tb's, can really lie inside a wide gap, and make the real one narrower still."], "structure": {"origin_choice": 2, "cell": {"a": 10.723, "c": 19.05}, "sites": [["Dy", "8a", 0, 0.25, 0.375], ["Dy", "8b", 0, 0.25, 0.125], ["P", "16e", 0.0376, 0, 0.25], ["S", "32g", 0.0661, 0.0042, 0.8394], ["S", "32g", 0.0878, 0.1134, 0.0033]], "relaxed_in": "r²SCAN", "starting_structure": "a measured one from the Crystallography Open Database"}, "values": {"host_band_gap_eV": 3.21, "stable_charges": [2, 1, 0, -1, -2, -3], "transition_levels": [{"charges": "+2/+1", "above_valence_band_eV": 0.34, "below_conduction_band_eV": 2.87}, {"charges": "+1/0", "above_valence_band_eV": 0.46, "below_conduction_band_eV": 2.75}, {"charges": "0/-1", "above_valence_band_eV": 1.19, "below_conduction_band_eV": 2.02}, {"charges": "-1/-2", "above_valence_band_eV": 2.2, "below_conduction_band_eV": 1.01}, {"charges": "-2/-3", "above_valence_band_eV": 3.19, "below_conduction_band_eV": 0.02}], "formation_energy_with_fermi_level_at_valence_band_top_eV": {"+3": 1.05, "+2": 0.79, "+1": 1.13, "0": 1.59, "-1": 2.78, "-2": 4.98, "-3": 8.17}, "formation_energy_with_fermi_level_in_mid_gap_eV": 1.18, "growth_for_these_energies": {"favours_the_defect": "most", "chemical_potentials_from_elements_at_0_K_eV": {"Ni": -1.29, "Dy": -6.53}, "in_equilibrium_with": ["elemental S", "solid NiPS₃ from the Materials Project"]}, "unpaired_electrons_outside_4f_shells": {"+2": 1, "+1": null, "0": 1, "-1": 2, "-2": 1, "-3": null}, "capture_of_a_carrier": {"charge_before": 0, "captures": "electron", "zero_phonon_line_eV": 2.02, "relaxation_energy_eV": 0.69, "mean_phonon_energy_meV": 34, "huang_rhys_factor": 20.5, "classical_barrier_to_nonradiative_capture_eV": 0.63, "emission_peak_if_radiative_eV": 1.33, "emission_width_at_300_K_eV": 0.48}}, "ground_state": {"method": "r²SCAN", "program": "our DFT code", "energy_above_hull_meV_per_atom": 0, "magnetic_order_without_4f_moments": "none"}, "notes_on_the_results": {"notes": ["Charges from +3 to −3 were calculated, in a supercell of 48 atoms whose images lie 10.7 Å apart. There, at one mean-value k-point, away from Γ, VASP relaxed 45 defect structures with PBEsol, and then, with r²SCAN, the best at each charge that the defect held. A relaxation stops, often at its first step in the second functional, once it is predicted to gain under 4 meV more in the first or 8 meV in the second, and that gain is counted. One that runs out of steps may have up to 50 meV left. The size correction (after Kumagai and Oba) uses a static permittivity of 10.3 to 11.7 by axis. Of two sites it is on the one that is lowest at a charge of −1, by 0.69 eV in PBEsol. Its other charges were started only there, and on another site its levels may differ.", "At a charge of −1, with two unpaired electrons and 78% of the atoms' spin on one Ni, it has 5 S at 2.28 to 2.50 Å, where Dy had 8 S at 2.81 to 3.00 Å (of which 3 S are now 3.88 to 4.13 Å away), and lies 1.1 Å off the site. At a charge of −2, with one unpaired electron and 89% of the atoms' spin on one Ni, it has 4 S at 2.26 to 2.29 Å, where Dy had 8 S at 2.81 to 3.00 Å (of which 5 S are now 3.99 to 5.31 Å away), and lies 2.3 Å off the site. At a charge of 0, with one unpaired electron and 75% of the atoms' spin on one Ni, it has 5 S at 2.17 to 2.40 Å, where Dy had 8 S at 2.81 to 3.00 Å (of which 3 S are now 3.95 to 4.11 Å away), and lies 1.1 Å off the site, and 2 S atoms have moved 0.9 to 1.1 Å off their sites. At a charge of +1, it has 5 S at 2.13 to 2.33 Å, where Dy had 8 S at 2.81 to 3.00 Å (of which 3 S are now 3.97 to 4.17 Å away), and lies 1.2 Å off the site, and 2 S atoms have moved 1.0 to 1.3 Å off their sites. At a charge of −3, it has 4 S at 2.14 to 2.30 Å, where Dy had 8 S at 2.81 to 3.00 Å (of which 5 S are now 4.13 to 5.50 Å away), and lies 2.5 Å off the site.", "At a charge of +3 it or the atoms near it can rearrange, but the best such structure that was found misses being stable by 0.26 eV where it comes nearest: it has 6 S at 2.17 to 2.87 Å, where Dy had 8 S at 2.81 to 3.00 Å (of which 2 S are now 3.96 to 4.22 Å away), and lies 1.0 Å off the site, and one S atom has moved 1.3 Å towards the defect's site, and two S have formed a bond of 2.15 Å.", "At a charge of 0 the defect can capture an electron from the conduction-band bottom, which frees 2.02 eV. The atoms then move, by 6.6 amu^½ Å in mass-weighted distance, and give 0.69 eV to phonons, so the emission peaks at 1.33 eV. Of that relaxation, 0.18 eV is the correction for the cell's size, mostly for the ions' polarisation beyond it. The motion and its forces are only those within the cell. By the forces that set off that motion, the phonons' mean energy is 34 meV, and so the Huang–Rhys factor is 21. That makes the band 0.36 eV wide at half its height in the cold, and 0.48 eV at 300 K. The two states' parabolas cross 0.63 eV up, which is the classical barrier to capture without light. Any error in HSE06's gap passes into these energies. Stiff modes rule the phonons' mean energy, so the Huang–Rhys factor is a lower bound. This isn't the light of a transition within Ni's own d or f shells, which wasn't calculated. The electron is taken from its band's edge, though by this method it first traps itself in this crystal, by perhaps 0.24 eV, which would lower the zero-phonon line by as much. In our tests in GaN, this method's emission peaks were 0.15 to 0.9 eV too low.", "Where Ni has a partly filled d or f shell, its levels are less sure, since r²SCAN misplaces such a shell. The spin isn't settled, since with two unpaired electrons the charge of +1 lies only about 0.04 eV higher than with none; and with two unpaired electrons the charge of −3 lies only about 0.06 eV higher than with none. That near the conduction-band bottom, and at so high a charge, (−2/−3) may not lie in the gap at all, given the error of the correction for the cell's size.", "With the Fermi level less than 0.72 eV below the conduction-band bottom its energy is below zero, so it would form until it had pushed the Fermi level back.", "The size correction reaches 2.0 eV, so the energy at a charge of −3 is less sure. The level (+2/+1) lies inside r²SCAN's own valence band, and would leave the gap if it moved with that edge to HSE06's. The level (−2/−3) lies inside r²SCAN's own conduction band, and would leave the gap if it moved with that edge to HSE06's. By this method, the last electron at a charge of −3 is bound hardly more deeply, if at all, than one that traps itself in the perfect crystal, which gains perhaps 0.24 eV with its self-interaction avoided. So it may belong or pass to the host, and that charge may not be stable. The charge +1 is stable by only 0.06 eV, which is within this method's error, so it may not be stable at all. Its structure at a charge of +2 isn't described here, and may differ by bonds that are broken or made. At a charge of −2 and −3 it has moved so far that it is really an interstitial beside a vacancy. Only the nearest neighbours are listed, so longer bonds may be left out. HSE06 often makes so wide a gap too narrow, by a few tenths of an eV or, in the widest, by over 2 eV, so levels may lie further from one edge or both than is given, and one just inside the true gap may be missed. The edges' error also passes into the formation energies of charged states, and of those with a shallow or localised carrier."]}, "run_times": {"this_property": ["Our DFT code, r²SCAN single point (48 atoms, 16 k-points): 21 s on 4 vCPUs (Intel Xeon).", "Our DFT code, HSE06 single point with band energies (48 atoms, 2×2×2 k-mesh, bands at 2 k-points): 3.8 min on 32 vCPUs (AMD EPYC).", "Our DFT code, r²SCAN single point with band energies (48 atoms, 16 k-points, bands at 4 k-points): 16 s on 16 vCPUs (AMD EPYC).", "Our DFT code, r²SCAN DFPT Γ-point phonons, permittivity and Born charges with their ground state (48 atoms, 16 k-points, 16-point k-mesh for the field's response in a reduced basis): 17 min on 32 vCPUs (AMD EPYC).", "pydefect, finite-size charge corrections, 52 runs: 1 to 4 s each on 4 vCPUs, summing to 1.9 min.", "Its runs, timed or not, include those on the perfect crystal, and any on an element, but not those behind its hull of competing phases."]}}